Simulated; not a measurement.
{"material": "AlN with B on 8.33% of the cation sites, with the dopants filling whole columns along c, stress-free", "series": ["AlN with 4 B on cation sites, in a cell of 48 formula units, stress-free: the dopants' arrangement changes", "AlN with 4 X on cation sites, in a cell of 48 formula units, with the dopants filling whole columns along c, stress-free: the element X changes", "AlN with n B on cation sites, in a cell of 48 formula units, with the dopants filling whole columns along c, stress-free: the number n changes"], "method": "Plane-wave PAW DFT in our DFT code, with static nuclei, in a neutral periodic cell of 48 formula units, Al44B4N48. Structures were searched with the learned potential PET-MAD, which also proposed the steps, and relaxed on r²SCAN+rVV10's forces at the k-point (¼, ¼, ¼). Values in r²SCAN, PBEsol and LDA are each relaxed again in that functional, on its own lattice, and HSE06's are single points on the r²SCAN+rVV10 structures. Energies, gaps and charges are taken on four k-points that include Γ, after a search for lower electronic states, which also tries spin in the main method, and in the others if the gap is narrow. A gap is between the last filled and the first empty level there, a defect's included. The smooth cutoff is centred at 570 eV, or 510 eV in HSE06. The cell's size and c/a are free, and it keeps its hexagonal shape. Coordinations are Hoppe's effective ones, with their weighted bond lengths. The dopants' and vacancies' sites aren't searched again in the reversed state, so it can differ in energy. Uniform reversal is a climbing elastic band on which the columns of atoms along c are held in step. The atoms are otherwise free. A barrier is its top over the starting state. That top wasn't tested for a second unstable direction, so a lower way may lie beside it. The polarisation is half the charge that a reversal moves along c, by Berry phases. Those phases, and the images' and the reversed state's energies, are at (¼, ¼, ¼). The steepest slope is the field along c at which the band's own path would run downhill throughout. Nothing is relaxed in a field, so it only estimates the intrinsic coercive field. Real films switch by nuclei and moving walls, at lower fields. The free path holds no atoms, and its barrier depends on the cell's size. It was searched with PET-MAD, on which its way between the saddles rests. The other methods have only the saddle that is highest in the main one.", "known_errors": ["The checks against measurements give mean differences, for r²SCAN+rVV10 unless another method is named. Our marks were set beforehand. A value's is in brackets, and changes between compositions or stresses have to be within 50% of their size, with 80% going the right way.", "The polarisation, against the remanent one of AlScN, AlBN, AlYN, AlGdN, GaScN and ZnMgO films: 7% off on 15 values (mark 10%); the changes are 37% off; 6 of 6 go the right way. This met our marks.", "The steepest slope of a uniform reversal's energy against its polarisation, in stress-free cells, against alloy films' coercive fields: 4.0 times as large on 9 values (mark 50%). This missed our marks. In clamped AlScN it's 6 times. Films switch by nuclei and moving walls.", "That slope's relative changes, against those of coercive fields: the changes are 39% off; 12 of 14 go the right way. This met our marks.", "Barriers have no measured values. Other dopants weren't checked, nor the effects of vacancies.", "VASP's r²SCAN+rVV10 differs by 1% on 6 barriers (of 228 meV per formula unit on average).", "In undoped crystals, on 24 barriers (of 409 meV per formula unit on average), the differences from the RPA are 3% for r²SCAN+rVV10, 4% for r²SCAN, 8% for PBEsol, 4% for LDA and 2% for HSE06.", "The free path is searched twice, the second time harder, and the lower sound one is kept. ", "Our DFT code warns that the Berry phases' mesh is coarse, but 2×2×4 k-points changed 7 polarisations by 0.2% at most.", "Another quasi-random arrangement of the dopants changed 12 uniform barriers by 4% on average, and 19 meV per formula unit at most."], "starting_state": {"r²SCAN+rVV10": {"a_A": 3.063, "c_A": 4.898, "c_over_a": 1.599, "mean_u": 0.3819, "least_and_most_buckling_of_a_column_A": [0.53, 0.82], "volume_per_cation_site_A3": 19.89, "by_element": {"Al": {"coordination": 4.0, "bond_A": 1.884, "bader_charge_e": 2.5}, "B": {"coordination": 4.0, "bond_A": 1.649, "bader_charge_e": 2.21}, "N": {"coordination": 3.8, "bond_A": 1.849, "bader_charge_e": -2.48}}}, "gap_eV": {"r²SCAN+rVV10": 5.0, "HSE06": 5.75}}, "uniform_reversal": {"by the layered hexagonal structure": {"motion": "Each buckled layer flattens, and buckles the other way.", "barrier_meV_per_formula_unit": {"r²SCAN+rVV10": 319.6, "r²SCAN": 328.3, "PBEsol": 285.5, "LDA": 286.2, "HSE06": 321.3}, "polarisation_uC_per_cm2": {"r²SCAN+rVV10": 138.5, "r²SCAN": 138.2, "PBEsol": 137.3, "LDA": 139.5}, "steepest_slope_as_a_field_there_and_back_MV_per_cm": {"r²SCAN+rVV10": [36.9, 36.9], "r²SCAN": [37.6, 37.6], "PBEsol": [33.1, 33.1], "LDA": [33.9, 33.8]}, "reversed_state's_energy_meV_per_formula_unit": {"r²SCAN+rVV10": 0.0, "r²SCAN": 0.0, "PBEsol": 0.0, "LDA": 0.0}, "r²SCAN+rVV10": {"anions'_mean_travel_against_the_cations_A": 1.157, "effective_charge_of_an_anion_over_that_travel_e": -2.97, "images": {"charge_switched_uC_per_cm2": [0.0, 8.4, 19.6, 35.2, 57.8, 91.0, 138.5, 185.7, 218.8, 241.7, 257.4, 268.6, 277.0], "energy_meV_per_formula_unit": [0.0, 20.2, 69.7, 139.3, 218.8, 289.1, 320.0, 289.6, 219.8, 139.4, 69.6, 20.2, 0.0], "largest_force_left_eV_per_A": 0.08}}, "top": {"r²SCAN+rVV10": {"a_A": 3.218, "c_A": 4.197, "c_over_a": 1.304, "mean_u": 0.5, "least_and_most_buckling_of_a_column_A": [0.0, 0.0], "volume_per_cation_site_A3": 18.82, "by_element": {"Al": {"coordination": 4.5, "bond_A": 1.929, "bader_charge_e": 2.53}, "B": {"coordination": 3.2, "bond_A": 1.63, "bader_charge_e": 2.16}, "N": {"coordination": 4.1, "bond_A": 1.89, "bader_charge_e": -2.5}}}, "gap_eV": {"r²SCAN+rVV10": 3.4, "HSE06": 4.1}}}}, "lowest_free_path_found": {"search": "PET-MAD relaxed 10 paths, towards 1 reversed state. The one that was kept, by its r²SCAN+rVV10 top, began as the route by the layered hexagonal structure, taken by single columns. It has 20 high summits in PET-MAD, of which r²SCAN+rVV10 refined 1.", "barrier_meV_per_formula_unit": {"r²SCAN+rVV10": 86.6, "r²SCAN": 83.9, "PBEsol": 84.0, "LDA": 87.2, "HSE06": 84.3}, "r²SCAN+rVV10": {"barrier_eV_per_cell": 4.16, "barrier_over_the_lowest_uniform_one": 0.27, "columns_at_the_top": {"under a fifth of the way": 4, "on their way": 1, "over four fifths of the way": 19}}, "top": {"r²SCAN+rVV10": {"a_A": 3.075, "c_A": 4.931, "c_over_a": 1.604, "mean_u": 0.5748, "least_and_most_buckling_of_a_column_A": [-0.85, 0.58], "volume_per_cation_site_A3": 20.2, "by_element": {"Al": {"coordination": 3.9, "bond_A": 1.879, "bader_charge_e": 2.5}, "B": {"coordination": 4.0, "bond_A": 1.648, "bader_charge_e": 2.21}, "N": {"coordination": 3.8, "bond_A": 1.845, "bader_charge_e": -2.48}}}, "gap_eV": {"r²SCAN+rVV10": 4.58, "HSE06": 5.32}}}, "changes": {"from": "AlN with B on 8.33% of the cation sites, stress-free", "the barrier to uniform reversal by the layered hexagonal structure, in meV per formula unit": {"r²SCAN+rVV10": 48.4, "r²SCAN": 50.2, "PBEsol": 41.8, "LDA": 40.3, "HSE06": 50.1, "methods_agree_on_the_sign": "yes"}, "the barrier on the lowest free path found, in meV per formula unit": {"r²SCAN+rVV10": 1.6, "r²SCAN": 2.7, "PBEsol": 0.5, "LDA": 0.2, "HSE06": 2.4, "methods_agree_on_the_sign": "too close to tell"}, "the polarisation that reverses by the layered hexagonal structure, in μC/cm²": {"r²SCAN+rVV10": -0.4, "r²SCAN": -0.4, "PBEsol": -0.4, "LDA": -0.4, "methods_agree_on_the_sign": "yes"}}, "r²SCAN+rVV10_structure_at_the_top_by_the_layered_hexagonal_structure": {"cell_A": [[9.654, 0.0, 0.0], [0.0, 11.148, 0.0], [0.0, 0.0, 8.393]], "fractional_positions": {"Al": "0.0034 0.9980 0.9705; 0.1699 0.2404 0.9705; 0.9970 0.1652 0.2205; 0.1678 0.4123 0.2205; 0.0034 0.9980 0.4705; 0.1699 0.2404 0.4705; 0.9970 0.1652 0.7205; 0.1678 0.4123 0.7205; 0.0030 0.5015 0.9705; 0.1720 0.7557 0.9705; 0.9966 0.6687 0.2204; 0.1739 0.9203 0.2205; 0.0030 0.5015 0.4705; 0.1720 0.7557 0.4705; 0.9966 0.6687 0.7204; 0.1739 0.9203 0.7205; 0.4973 0.2456 0.9705; 0.3360 0.1568 0.2205; 0.5027 0.4210 0.2205; 0.4973 0.2456 0.4705; 0.3360 0.1568 0.7205; 0.5027 0.4210 0.7205; 0.3336 0.4992 0.9705; 0.5021 0.7522 0.9705; 0.3395 0.6666 0.2205; 0.4978 0.9144 0.2204; 0.3336 0.4992 0.4705; 0.5021 0.7522 0.4705; 0.3395 0.6666 0.7205; 0.4978 0.9144 0.7204; 0.6605 0.0000 0.9704; 0.8322 0.2544 0.9705; 0.6665 0.1675 0.2205; 0.8301 0.4262 0.2205; 0.6605 0.0000 0.4704; 0.8322 0.2544 0.4705; 0.6665 0.1675 0.7205; 0.8301 0.4262 0.7205; 0.6640 0.5099 0.9705; 0.8261 0.7464 0.9704; 0.8280 0.9110 0.2205; 0.6640 0.5099 0.4705; 0.8261 0.7464 0.4704; 0.8280 0.9110 0.7205", "B": "0.3350 0.9979 0.9705; 0.3350 0.9979 0.4705; 0.6650 0.6688 0.2205; 0.6650 0.6688 0.7205", "N": "0.9987 0.9949 0.2205; 0.1693 0.2439 0.2205; 0.9971 0.1654 0.4705; 0.1683 0.4106 0.4705; 0.9987 0.9949 0.7205; 0.1693 0.2439 0.7205; 0.9971 0.1654 0.9705; 0.1683 0.4106 0.9705; 0.0029 0.5012 0.2205; 0.1684 0.7523 0.2205; 0.0012 0.6718 0.4704; 0.1876 0.9281 0.4705; 0.0029 0.5012 0.7205; 0.1684 0.7523 0.7205; 0.0012 0.6718 0.9704; 0.1876 0.9281 0.9705; 0.3373 0.9959 0.2205; 0.4980 0.2513 0.2205; 0.3355 0.1432 0.4705; 0.5020 0.4153 0.4705; 0.3373 0.9959 0.7205; 0.4980 0.2513 0.7205; 0.3355 0.1432 0.9705; 0.5020 0.4153 0.9705; 0.3329 0.4998 0.2205; 0.5203 0.7427 0.2205; 0.3356 0.6674 0.4705; 0.4797 0.9240 0.4705; 0.3329 0.4998 0.7205; 0.5203 0.7427 0.7205; 0.3356 0.6674 0.9705; 0.4797 0.9240 0.9705; 0.6643 0.9993 0.2204; 0.8317 0.2560 0.2205; 0.6671 0.1669 0.4705; 0.8307 0.4228 0.4705; 0.6643 0.9993 0.7204; 0.8317 0.2560 0.7205; 0.6671 0.1669 0.9705; 0.8307 0.4228 0.9705; 0.6645 0.5234 0.2205; 0.8124 0.7386 0.2205; 0.6627 0.6708 0.4705; 0.8315 0.9144 0.4705; 0.6645 0.5234 0.7205; 0.8124 0.7386 0.7205; 0.6627 0.6708 0.9705; 0.8315 0.9144 0.9705"}}, "run_times": ["one route's r²SCAN+rVV10 relaxations and elastic bands in our DFT code, with starts and steps from PET-MAD (96 atoms): 1,031 s on 8 vCPUs (Intel Xeon).", "a search for paths with PET-MAD, and its r²SCAN+rVV10 saddles in our DFT code, 2 runs (96 atoms): 2,193 to 4,446 s each on 16 vCPUs (AMD EPYC).", "r²SCAN+rVV10 single points in our DFT code, with a search for lower electronic states and Bader charges (96 atoms): 284 s on 8 vCPUs (Intel Xeon).", "the phases, bands and saddle relaxed again in r²SCAN, in our DFT code, with steps from PET-MAD (96 atoms): 249 s on 8 vCPUs (Intel Xeon).", "r²SCAN single points in our DFT code, with a search for lower electronic states (96 atoms): 71 s on 8 vCPUs (Intel Xeon).", "the phases, bands and saddle relaxed again in PBEsol, in our DFT code, with steps from PET-MAD (96 atoms): 237 s on 8 vCPUs (Intel Xeon).", "PBEsol single points in our DFT code, with a search for lower electronic states (96 atoms): 64 s on 8 vCPUs (AMD EPYC).", "the phases, bands and saddle relaxed again in LDA, in our DFT code, with steps from PET-MAD (96 atoms): 527 s on 8 vCPUs (Intel Xeon).", "LDA single points in our DFT code, with a search for lower electronic states (96 atoms): 134 s on 8 vCPUs (Intel Xeon).", "HSE06 single points in our DFT code, with a search for lower electronic states (96 atoms): 891 s on 16 vCPUs (Intel Xeon).", "r²SCAN+rVV10 single points in our DFT code, with a search for lower electronic states and Berry phases (96 atoms): 122 s on 16 vCPUs (AMD EPYC).", "r²SCAN single points in our DFT code, with a search for lower electronic states and Berry phases (96 atoms): 102 s on 8 vCPUs (Intel Xeon).", "PBEsol single points in our DFT code, with a search for lower electronic states and Berry phases (96 atoms): 142 s on 8 vCPUs (Intel Xeon).", "LDA single points in our DFT code, with a search for lower electronic states and Berry phases (96 atoms): 122 s on 8 vCPUs (Intel Xeon)."]}